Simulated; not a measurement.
{"formula": "Rb3SbSe3", "space_group": "P2_13", "property": "effective masses", "method": {"name": "r²SCAN+rVV10 without spin–orbit coupling or phonons, as the bare bands' conductivity masses, averaged over each edge's carriers at 300 K", "program": "The DFT code and BoltzTraP2 26.3.1"}, "notes": ["The distance to the next band is the least at one k-point, among the states within 0.1 eV of the edge.", "Spin–orbit coupling on its heavy atoms can change the masses markedly.", "Coordinates of k are in the reciprocal axes of the conventional cell.", "The remaining notes are on the crystal's structure and ground state.", "The gap in r²SCAN+rVV10 is typically 20 to 30% too narrow, by our tests."], "caution": "Some of these results are doubtful; see the notes after them.", "structure": {"cell": {"a": 10.095}, "sites": [["Rb", "4a", 0.0733, 0.0733, 0.0733], ["Rb", "4a", 0.3126, 0.3126, 0.3126], ["Rb", "4a", 0.8196, 0.8196, 0.8196], ["Sb", "4a", 0.5293, 0.5293, 0.5293], ["Se", "12b", 0.0036, 0.2135, 0.3965]], "relaxed_in": "r²SCAN+rVV10", "starting_structure": "a measured one from the Crystallography Open Database"}, "values": {"electron_mass_mₑ": 6.9, "electron_density_of_states_mass_mₑ": 14, "effective_density_of_conduction_states_at_300_K_per_cm3": 1.3e+21, "conduction_bottom_at": "near k = (0.44, 0.44, 0.44)", "distance_to_the_next_conduction_band_eV": 0.0, "hole_mass_mₑ": 11, "hole_density_of_states_mass_mₑ": 14, "effective_density_of_valence_states_at_300_K_per_cm3": 1.3e+21, "valence_top_at": "near k = (0.39, 0, 0)", "distance_to_the_next_valence_band_eV": 0.0}, "ground_state": {"method": "r²SCAN+rVV10", "program": "dft", "energy_above_hull_meV_per_atom": 0, "magnetic_order": "none"}, "notes_on_the_results": {"notes": ["The conduction band comes within 0.02 eV of its bottom at a point near k = (0.39, 0, 0) too.", "Two bands meet at the conduction bottom, to within 5 meV.", "HSE06 puts a band edge in another valley, so the masses may differ from these."], "on_the_method": {"known_error": "We have no test on bands as narrow as its electrons' and holes', whose masses depend strongly on the functional, and whose real carriers often hop as small polarons."}}, "run_times": {"this_property": ["r²SCAN+rVV10 single point with band energies, 7 runs (28 atoms, 3×3×3 k-mesh): from 16 s (bands at 2 k-points) to 5.6 min (bands at 320 k-points) on 16 vCPUs (AMD EPYC), summing to 15 min.", "BoltzTraP2, band interpolation and Boltzmann transport (28 atoms, 17 bands, 185 irreducible k-points): 5 s on 4 vCPUs (Intel Xeon).", "Together these used 4.0 vCPU-hours."]}}